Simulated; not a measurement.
{"formula": "UPt2Si2", "space_group": "C2/m", "property": "altermagnetism and spin splitting", "method": {"name": "r²SCAN", "program": "dft", "known_error": "Its classing of a given order agreed with a second analysis for all 137 antiferromagnets in our tests, so it is as sure as the calculated order and structure."}, "notes": ["The values leave out spin–orbit coupling.", "The remaining notes are on the crystal's structure and ground state.", "A partly filled 5f shell has several states in r²SCAN, and a calculation can end in one that is up to 0.1 eV per atom above the lowest, with another gap and another ranking of the magnetic orders. In our tests, r²SCAN's volumes for metals with moments on uranium ran from 4% too small to 7% too large. An order of the 5f electrons can distort a crystal far more here than it really does: in our tests it strained a cubic one by 3.5%.", "The moments on uranium are the spins alone, without the orbital moment, which opposes the spin and is usually as large or larger. The real moments on uranium, and their order, may be quite different, and in many such metals they vanish.", "DFT can miss strong correlation in the 5f bands of uranium, so the real states at the Fermi level may be quite different.", "r²SCAN can give a metal moments that are too large, or that the real one lacks, and can choose the wrong order."], "caution": "The crystal's structure or ground state is in some doubt; see the notes after the results.", "structure": {"cell": {"a": 6.275, "b": 5.598, "c": 5.839, "beta": 121.79}, "sites": [["U", "2a", 0, 0, 0], ["Pt", "4h", 0, 0.2501, 0.5], ["Si", "4i", 0.3802, 0, 0.7632]], "relaxed_in": "r²SCAN", "starting_structure": "a calculated one from the Materials Project"}, "values": {"is_altermagnet": false, "largest_spin_moment_within_a_sphere_μB": 2.36}, "measured": ["Measured on UPt2Si2 (P4/nmm): ordered moment 1.67 μB (for U)."], "ground_state": {"method": "r²SCAN", "program": "dft", "energy_above_hull_meV_per_atom": 98, "magnetic_order": "antiferromagnetic"}, "notes_on_the_results": {"notes": ["In the calculated order, spins are opposed in 3/4 of the U–U pairs at 4.20 Å and in half at 5.60 Å. The real crystal's pattern can be another.", "It isn't an altermagnet, since a translation takes one spin's atoms to the other's, which makes the two spins' bands the same at every k-point. None of the orders that were searched is one.", "The remaining notes are on the crystal's structure and ground state.", "The crystal's structure is within 0.1 Å of space group Fmmm.", "The crystal's relaxation began in space group I4/mmm with 5 atoms in the primitive cell, and didn't keep that symmetry.", "The crystal lies 98 meV per atom above another structure of this formula, one built by analogy with a form of LaPt₂Ge₂, in space group P2_1/c.", "Another structure of this formula, a measured one (COD 1539520) in space group P4/nmm, lies 95 meV per atom below the crystal.", "Spin–orbit coupling takes the ground state's density of states at the Fermi level from 0.49 to 0.61 per eV per atom."]}}